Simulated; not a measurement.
{"formula": "Pd3Au", "space_group": "Pm-3m", "property": "optical response and colour of a metal", "method": {"name": "r²SCAN", "program": "dft", "known_error": "In our tests on 21 metals, its reflectance near 633 nm missed the measured one by 4 percentage points in the median, but by 19 to 28 in copper, TiN and AuAl₂, and in an earlier test by 38 in VN."}, "notes": ["The spectrum is that of independent particles, without local fields or spin–orbit coupling. The free electrons' damping isn't calculated, but taken as 0.1 eV. The transitions between bands are smeared by 0.1 eV, and their lifetimes, which would smooth peaks and dips, are left out.", "A reflectance is a flat surface's at normal incidence, and the colour is that of its mirror reflection in daylight. They and ε are means over polarisations. The film is free-standing and has that mean ε, and the sunlight is AM1.5G. The sphere is far smaller than the wavelength, and a value for a range is a mean over photon energy.", "r²SCAN puts the filled d bands of Au too high, so any transitions from them begin too low, in a true metal by some tenths of an eV. These are the figures of the magnetic order that is given, and can change much with that order. The plasma energy and colour can be far off if the moments are false.", "The lowest plasmon is taken as the first energy at which ε₁ rises through zero with an ε₂ under 2, or under 5 if that zero is sharp."], "caution": "The crystal's structure or ground state is in some doubt; see the notes after the results.", "values": {"unscreened_plasma_energy_of_free_electrons_eV": 6.28, "interband_onset_eV": null, "reflectance_percent": {"450 nm": 60, "550 nm": 64, "633 nm": 67, "650 nm": 67}, "permittivity_at_633_nm": {"ε1": -11, "ε2": 17}, "interband_ε2": {"0.5 eV": 59, "0.75 eV": 41, "1 eV": 33, "1.25 eV": 29, "1.5 eV": 24, "2 eV": 17, "3 eV": 9.3, "5 eV": 4.7}, "plasmonic_quality_−ε1/ε2_at_633_nm": 0.65, "colour_CIELAB": {"L*": 84, "a*": 1, "b*": 3, "C*": 3}, "sunlight_absorbed_by_an_opaque_piece_percent": 29, "daylight_through_a_10_nm_film_percent": 26, "absorption_of_a_small_sphere_in_water_um2_per_um3": {"400 to 700 nm": 19, "700 to 1350 nm": 3.9}, "mean_interband_ε2_from_800_to_2500_nm": 35}, "structure": {"cell": {"a": 3.964}, "sites": [["Pd", "3c", 0, 0.5, 0.5], ["Au", "1a", 0, 0, 0]], "relaxed_in": "r²SCAN", "starting_structure": "a calculated one from the Materials Project"}, "ground_state": {"method": "r²SCAN", "program": "dft", "energy_above_hull_meV_per_atom": 0, "magnetic_order": "ferromagnetic", "kind_of_order_is_decided_in_this_method": false}, "notes_on_the_results": {"notes": ["The mean ε₁ first rises through zero at 7.36 eV, but with an ε₂ of 2.5 that is too damped to count as a plasmon. With such a loss a zero counts only if its width is under a fifth of its energy, and this one's width is 7.14 eV. The mean ε has no plasmon up to 24 eV.", "The mean ε₂ of the transitions between bands is already over 1 at 0.3 eV, the lowest energy that is looked at, so no onset is given.", "The absorption of a small sphere of it in water has no strong, clear peak between 0.5 and 5 eV, but rises to 103 μm² per μm³ by 5 eV. The sphere's plasmon needs ε₁ near −3.5 and a small ε₂.", "The remaining notes are on the crystal's structure and ground state.", "The magnetic order is undecided, since the lowest states are too close to rank with confidence. DFT often gives a metal weak moments that the real one lacks, so this one's may not be real.", "The moments vanish in a run with spin–orbit coupling, so the magnetic order that is given may exist only without it."]}, "run_times": {"this_property": ["r²SCAN single point with independent-particle optics (4 atoms, 3,456 k-points, 35 empty bands, spin-polarised): 7.8 min on 4 vCPUs (AMD EPYC)."]}}